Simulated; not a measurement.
{"formula": "CaPtSn", "space_group": "Pnma", "property": "surface energy and work function", "of": {"face": "(1 0 1)", "termination": "Ca, with Pt at 0.10 Å, Ca at 0.20 Å and Sn at 0.47 Å beneath it as cut"}, "method": {"name": "r²SCAN on a slab", "program": "dft", "known_error": "In our r²SCAN tests, work functions were 0.2 eV too low on average and up to 0.7 (37 faces of 16 crystals), and five elements' mean surface energies within 21% of measurement; compounds' are untested."}, "notes": ["The surface stress is rough: in our test on one face of a metal, it went from 0.8 to 1.9 N/m with the mesh and the thickness.", "The cut breaks 12.0 Ca–Pt (3.05 to 3.30 Å), 12.0 Ca–Sn (3.31 to 3.38 Å), 10.0 Ca–Ca (3.76 to 3.81 Å) and 4.0 Pt–Sn (2.70 Å) bonds per nm², for the two new faces together.", "The slab is bare and stoichiometric. A learned potential (PET-OMat) chose its cut and starting positions, from which r²SCAN relaxed it. A reconstruction may have been missed, and no other thickness was tried.", "The values leave out spin–orbit coupling."], "values": {"surface_energy_J_per_m2": 0.83, "work_function_eV": 3.1, "tensile_surface_stress_averaged_over_directions_N_per_m": 0.7, "outer_atoms_move_out_from_slab_middle_A": {"Ca": -0.05}}, "structure": {"cell": {"a": 7.352, "b": 4.607, "c": 7.93}, "sites": [["Ca", "4c", 0.0186, 0.25, 0.187], ["Pt", "4c", 0.2909, 0.25, 0.8961], ["Sn", "4c", 0.1681, 0.25, 0.5755]], "relaxed_in": "r²SCAN", "starting_structure": "a calculated one from the Materials Project", "slab": {"atoms": 24, "thickness_A": 10.8, "surface_cell": {"a": 4.61, "b": 10.81, "gamma": 90.0}}}, "ground_state": {"method": "r²SCAN", "program": "dft", "energy_above_hull_meV_per_atom": 0, "magnetic_order": "none"}, "run_times": {"this_property": ["The learned potential PET-OMat, first guess at the structure, which DFT may not use (12 atoms): 17 s on 4 vCPUs (AMD EPYC).", "The learned potential PET-OMat, screening and relaxations of candidate slabs, 3 runs (at most 112 atoms): from 27 s (1 face) to 3.5 min (14 faces) on 16 vCPUs (AMD EPYC), summing to 4.5 min.", "r²SCAN relaxation in a fixed cell, 3 runs (24 atoms, cell with vacuum): from 32 s (32 k-points, 5 steps) to 55 s (40 k-points, 5 steps) on 16 vCPUs (AMD EPYC), summing to 2.0 min.", "r²SCAN single point, 6 runs: from 19 s (12 atoms, 756 k-points) to 83 s (24 atoms, 96 k-points, cell with vacuum) on 16 vCPUs (AMD EPYC), summing to 3.9 min.", "Together these used 2.8 vCPU-hours.", "These runs were for 3 cuts of its faces together."]}}